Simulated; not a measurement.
{"formula": "K2Ti6O13", "space_group": "C2/m", "property": "each d shell's own U and V, and the gap and moments with them", "method": {"name": "linear response for U and V, starting from the crystal as relaxed in r²SCAN", "program": "dft", "settings": {"element": "Ti"}, "run_in": "PBEsol+U+V", "as_run": ["The DFT code calculated U and V by linear response in PBEsol, without spin and with no atom moved, and repeated that until they were self-consistent."], "by_quantity": ["band gap: PBEsol with its own U and V"], "in_general": "U, the repulsion within a d shell, and V, that with the ligands' p shells, come from their occupations' response to shifted levels, self-consistently in PBEsol, on the ground state's structure and magnetic order. A U belongs to its functional and orbitals, here the 2+ ions'. Gaps missed measured ones by 0.7 eV on average. A 3d oxide's valence top can be falsely O p, as in LiCoO₂. The DFT code calculates the states, their responses and each U and V. Our own scripts take means, gaps and orbitals' shares from its outputs, and the middle of any V that it gives only as a range.", "caveats": ["U and V are calculated, but the orbitals on which they act were chosen here partly for giving gaps nearer to some measured ones, perhaps including this crystal's."]}, "notes": ["The DFT code calculated U and V by linear response in PBEsol, without spin and with no atom moved, and repeated that until they were self-consistent."], "values": {"mean_U_by_linear_response_in_eV": 6.06, "mean_V_to_the_ligands_by_linear_response_in_eV": 1.3, "band_gap_by_PBEsol+U+V_in_eV": 4.22, "largest_moment_of_an_atom_by_PBEsol+U+V_in_μB": 0, "d_share_of_the_valence-band_top_by_PBEsol+U+V_in_%": 4}, "structure": {"cell": {"a": 15.625, "b": 3.787, "c": 9.138, "beta": 99.81}, "sites": [["K", "4i", 0.4545, 0, 0.2448], ["Ti", "4i", 0.1146, 0, 0.0965], ["Ti", "4i", 0.1709, 0, 0.4376], ["Ti", "4i", 0.2319, 0, 0.7761], ["O", "2a", 0, 0, 0], ["O", "4i", 0.0779, 0, 0.2908], ["O", "4i", 0.1346, 0, 0.6159], ["O", "4i", 0.1669, 0, 0.9157], ["O", "4i", 0.2392, 0, 0.2406], ["O", "4i", 0.2965, 0, 0.5716], ["O", "4i", 0.3581, 0, 0.887]], "relaxed_in": "r²SCAN", "starting_structure": "a measured one from the Crystallography Open Database"}, "notes_on_the_results": {"notes": ["U: Ti1 6.28, Ti2 5.90 and Ti3 6.01 eV. V: Ti–O 1.53 eV at 1.76 Å and 0.85 eV at 2.27 Å, with 0.85 to 1.68 eV at lengths between.", "Raising the d levels of one Ti atom drives electrons out of its shell at 0.333 per eV with the potential held, and at 0.121 once the other electrons have responded, on average over the Ti atoms. U is roughly the difference of those two rates' reciprocals.", "Occupations of the natural d orbitals, out of 1: Ti1, 1.96 electrons, 0.27 × 2, 0.15 × 3 of each spin; Ti2, 2.02 electrons, 0.29, 0.27, 0.15 × 3 of each spin; Ti3, 2.01 electrons, 0.28, 0.26, 0.18 × 2, 0.12 of each spin.", "Band gap: U and V give 4.22 eV, the same U alone gives 3.67 eV, and plain PBEsol gives 2.90 eV.", "Within 0.3 eV of the k-mesh's band edges, the valence band is 94% O p and 4% Ti d, and the conduction band 94% Ti d and 4% O p. Here d is counted on the 2+ ions' orbitals."]}, "run_times": {"this_calculation": ["PBEsol+U+V self-consistent Hubbard parameters by DFPT with ground states and bands (21 atoms, 12 k-points, 3-point q-mesh): 4.7 min on 16 vCPUs (AMD EPYC)."]}}